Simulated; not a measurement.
{"formula": "NaPbBrF2", "space_group": "P4mm", "property": "elastic stiffness", "method": {"name": "r²SCAN, from the stresses under strains of about 1% with the atoms relaxed, at 0 K", "program": "dft", "known_error": "In our tests of r²SCAN on semiconductors and insulators without moments, the bulk modulus was typically 6% from the measured one (167 crystals), and the shear modulus 4%, mostly too high (57)."}, "notes": ["The constants are the independent ones, in Voigt's notation, with x along a and y in the plane of a and b.", "The values leave out spin–orbit coupling.", "The remaining notes are on the crystal's structure and ground state.", "Without spin–orbit coupling, the gap in r²SCAN of a halide of Tl or Pb is typically about 10% too narrow.", "With spin–orbit coupling a gap in r²SCAN is usually too narrow, so it needn't be nearer the real one than the gap without."], "caution": "Some of these results are doubtful; see the notes after them.", "structure": {"cell": {"a": 4.114, "c": 6.664}, "sites": [["Na", "1a", 0, 0, 0], ["Pb", "1b", 0.5, 0.5, 0.3343], ["Br", "1a", 0, 0, 0.571], ["F", "2c", 0.5, 0, 0.1372]], "relaxed_in": "r²SCAN", "starting_structure": "a calculated one from the Alexandria database"}, "values": {"bulk_modulus_GPa": null, "shear_modulus_GPa": null, "young_modulus_GPa": null, "poisson_ratio": null, "elastically_stable": null, "elastic_constants_GPa": {"C11": 62.0, "C12": 24.6, "C13": 21.9, "C33": 40.3, "C44": 0.2, "C66": 21.2}, "density_g_per_cm3": 5.12}, "ground_state": {"method": "r²SCAN", "program": "dft", "energy_above_hull_meV_per_atom": 11, "magnetic_order": "none"}, "notes_on_the_results": {"notes": ["Hill's mean would give a bulk modulus of 32.6 GPa and a shear modulus of 5.6 GPa. Those may be far off, and don't count as results, since the strain ε₄ costs too little to tell whether the crystal is mechanically stable."]}, "run_times": {"this_property": ["r²SCAN relaxation in a fixed cell for the elastic constants, 5 runs (5 atoms, 150 k-points): from 7 s (1 step) to 30 s (6 steps) on 4 vCPUs (Intel Xeon), summing to 1.8 min."]}}